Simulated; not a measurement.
{"formula": "La3CrTi3O12", "space_group": "P1", "property": "magnetic ordering temperature, exchange couplings and magnons", "method": {"name": "r²SCAN+U (U = 1 eV on Cr and 1.4 eV on Ti) fit to collinear orders' energies, with a classical Monte Carlo", "program": "The DFT code and UppASD 6.0.2", "known_error": "On oxides and fluorides with a U it was mostly too low, and came within a quarter of the measured ordering temperature for 7 of 9 in our first test but only 1 of 11 in a second, where it gave 0.1 to 2 times the measured one, and it was far too high for a ferromagnetic iodide."}, "notes": ["The couplings are from the energies of collinear orders, with the relaxed crystal held. 14 runs were made, in cells of up to 38 atoms. The k-meshes have 18 to 27 points.", "The magnons are from linear spin-wave theory without anisotropy.", "The Curie–Weiss temperature is much rougher than an ordering temperature, and can have the wrong sign where couplings compete.", "A coupling's neighbours are the number of such pairs that an atom of its first site has, on average.", "With the same couplings, quantum spins S would have mean-field and Curie–Weiss temperatures (S + 1)/S times as large as these classical ones.", "With a U the couplings and magnons may still be too strong. Classical spins order too low, which can hide that in the temperature.", "The remaining notes are on the crystal's structure and ground state.", "In our tests on oxides, the gap in r²SCAN with a U missed measured ones by 0.5 eV on average, and was about as often too wide as too narrow.", "r²SCAN+U can choose the wrong magnetic order, or give one to a crystal that really has none."], "structure": {"cell": {"a": 5.502, "b": 5.474, "c": 7.769, "alpha": 90, "beta": 89.83, "gamma": 89.94}, "sites": [["La", "1a", 0, 0, 0], ["La", "1a", 0.0052, 0.9976, 0.5116], ["La", "1a", 0.4977, 0.4998, 0.9899], ["Cr", "1a", 0.9957, 0.4991, 0.7484], ["Ti", "1a", 0.4949, 0.9996, 0.7419], ["Ti", "1a", 0.4971, 0.9995, 0.2584], ["Ti", "1a", 0.9939, 0.4992, 0.2667], ["O", "1a", 0.0569, 0.4964, 0.0001], ["O", "1a", 0.2234, 0.2322, 0.2702], ["O", "1a", 0.2366, 0.2357, 0.7311], ["O", "1a", 0.2265, 0.7627, 0.2674], ["O", "1a", 0.2374, 0.7619, 0.7335], ["O", "1a", 0.4422, 1.0016, 0.0007], ["O", "1a", 0.5563, 0.9977, 0.4979], ["O", "1a", 0.739, 0.2475, 0.2095], ["O", "1a", 0.7485, 0.2419, 0.7867], ["O", "1a", 0.7409, 0.7526, 0.2082], ["O", "1a", 0.7489, 0.7568, 0.7884], ["O", "1a", 0.9465, 0.5023, 0.4976]], "relaxed_in": "r²SCAN+U (U = 1 eV on Cr and 1.4 eV on Ti)", "starting_structure": "a calculated one from the Materials Project"}, "values": {"neel_temperature_K": 21, "mean_field_temperature_K": 34, "curie_weiss_temperature_K": -36, "model_keeps_the_order": true, "magnon_bandwidth_meV": 6.0, "fastest_magnon_speed_km_per_s": 3.8, "slowest_magnon_speed_km_per_s": 1.9, "mean_spins_with_what_they_induce_μB": {"Cr": 3.0}, "chief_couplings": [{"pair": "Cr–Cr", "distance_Å": 5.47, "neighbours": 2, "spins": "opposed", "J_meV": -2.73}, {"pair": "Cr–Cr", "distance_Å": 5.5, "neighbours": 2, "spins": "opposed", "J_meV": -1.45}, {"pair": "Cr–Cr", "distance_Å": 7.76, "neighbours": 2, "spins": "opposed", "J_meV": -0.34}, {"pair": "Cr–Cr", "distance_Å": 7.76, "neighbours": 2, "spins": "parallel", "J_meV": -0.12}]}, "ground_state": {"method": "r²SCAN+U", "program": "dft", "energy_above_hull_meV_per_atom": 38, "magnetic_order": "antiferromagnetic"}, "notes_on_the_results": {"notes": ["They are fitted to E = −Σ J e·e over pairs of unit vectors, so a positive J favours parallel spins. There are 4 couplings, out to 7.8 Å, which take in those of longer bonds. The fit has no separate term for one bond within that reach, at 7.77 Å, so its coupling is either missing or taken in by others. The fit misses the energies by 0.08 meV per spin, where those energies span 9.1 meV per spin.", "All of one atom's couplings add up to: Cr +8.78 meV. In such a sum each counts as positive where it favours this order. In the model, parallel spins lie 9.0 meV per spin above this order, with the structure held.", "In the model this order is stable against every small turn, so no spiral, canting or other order lies lower.", "The remaining notes are on the crystal's structure and ground state.", "The crystal's structure is within 0.1 Å of space group Pm."]}, "run_times": {"this_property": ["r²SCAN+U single point, 14 runs (38 atoms, spin-polarised): from 20 s (18 k-points) to 45 s (3×3×3 k-mesh) on 16 vCPUs (AMD EPYC), summing to 7.3 min.", "UppASD, classical Heisenberg Monte Carlo temperature scan with the model's ground state and spin waves (2 spins and 8 couplings per cell, supercells of some thousands of spins): 37 s on 16 vCPUs (AMD EPYC).", "Together these used 2.1 vCPU-hours."]}}